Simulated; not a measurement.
{"formula": "TiIr2Cu", "space_group": "P4/mmm", "property": "electric field gradients and quadrupole couplings", "method": {"name": "r²SCAN", "program": "dft", "known_error": "These runs use the DFT code's usual PAW data, as the ground state did."}, "notes": ["The gradients are for atoms at rest. Vzz is the tensor's principal value of largest size. A coupling is the size of eQVzz/h, for the isotope's tabulated quadrupole moment Q (Stone, IAEA, INDC(NDS)-0833, 2021).", "Spin–orbit coupling is left out, which can move the gradients at and beside Ir. In our tests it moved some heavy elements' by next to nothing, and Bi's in Bi₂Se₃ by over half.", "The gradients are those of the magnetic state, whose order, uneven filling of the orbitals or slight distortion can give a site a gradient or an asymmetry that the structure's symmetry forbids. Where it makes a site's atoms differ, the largest is given. An NQR line leaves out the hyperfine field of that order, which would split it."], "caution": "Some of these results are doubtful; see the notes after them.", "values": {"sites": {"Ti": {"Vzz_1e21_V_per_m2": -2.02, "asymmetry": 0.0, "isotope": "49Ti", "quadrupole_coupling_size_MHz": 12.0, "highest_NQR_line_MHz": 2.58}, "Ir": {"Vzz_1e21_V_per_m2": 15.0, "asymmetry": 0.49, "Vzz_axis": "along c", "isotope": "191Ir", "quadrupole_coupling_size_MHz": 297, "highest_NQR_line_MHz": 154}, "Cu": {"Vzz_1e21_V_per_m2": -1.41, "asymmetry": 0.0, "isotope": "63Cu", "quadrupole_coupling_size_MHz": 7.48, "highest_NQR_line_MHz": 3.74}}}, "structure": {"cell": {"a": 3.913, "c": 3.578}, "sites": [["Ti", "1a", 0, 0, 0], ["Ir", "2e", 0, 0.5, 0.5], ["Cu", "1c", 0.5, 0.5, 0]], "relaxed_in": "r²SCAN", "starting_structure": "a calculated one from the Alexandria database"}, "ground_state": {"method": "r²SCAN", "program": "dft", "energy_above_hull_meV_per_atom": 76, "magnetic_order": "ferromagnetic", "kind_of_order_is_decided_in_this_method": false}, "notes_on_the_results": {"notes": ["By Löwdin's projections in the DFT code, Ir's d orbitals hold 8.08 electrons, and dxy + dx²−y² − (dxz + dyz)/2 − dz² is −0.13, with z along the axis of Vzz. These counts move charge from anions to cations, so they compare only between sites with like neighbours, and to about 0.03 electron. A positive imbalance makes Vzz more positive, but uneven p orbitals, which aren't counted, often outweigh it.", "The gradient at Ir is less sure than the known error says.", "At Ti and Cu, a coarser mesh of k-points may change the gradient by up to a quarter, or by 0.04 × 10²¹ V/m² where it is small.", "The remaining notes are on the crystal's structure and ground state.", "The magnetic order is undecided, since the lowest states are too close to rank with confidence. DFT often gives a metal weak moments that the real one lacks, so this one's may not be real."]}, "run_times": {"this_property": ["r²SCAN single point with electric field gradients (8 atoms, 3,630 k-points, spin-polarised): 70 s on 16 vCPUs (Intel Xeon).", "r²SCAN single point with electric field gradients on a coarser k-mesh as a check (8 atoms, 1,664 k-points, spin-polarised): 74 s on 4 vCPUs (Intel Xeon).", "r²SCAN single point (8 atoms, 1,872 k-points, spin-polarised): 60 s on 16 vCPUs (AMD EPYC).", "Together these used 40 vCPU-minutes."]}}